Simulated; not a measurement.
{"formula": "CaCo2Ga", "space_group": "Pmma", "property": "plasma frequency and Fermi velocity", "method": {"name": "r²SCAN", "program": "The DFT code and BoltzTraP2 26.3.1", "known_error": "In our tests on 28 metals, its plasma frequencies missed the measured ones by 13% in the median and were mostly too high, most of all in the magnets Fe and FeSn, at 1.7 and 2.6 times the measured."}, "notes": ["BoltzTraP2 interpolated the bands from 658 irreducible k-points. The sums over the Fermi surface are at 300 K, without spin–orbit coupling. The plasma frequency is Drude's, unscreened. All electrons are taken to have one mean free path λ, which isn't calculated. Correlations that make electrons heavier are left out.", "These are the figures of the magnetic order that is given, and can change much with that order.", "The remaining notes are on the crystal's structure and ground state.", "r²SCAN puts the magnetic metals Cr, Fe and Co too low in energy beside many of their compounds, so one that has been made can seem unstable, most of all where that element is among its competing phases.", "r²SCAN can give a metal moments that are too large, or that the real one lacks, and can choose the wrong order."], "values": {"plasma_frequency_eV": 4.33, "rms_fermi_velocity_1e5_m_per_s": 5.01, "resistivity_times_mean_free_path_1e-16_ohm_m2": 15.7, "lowest_plasma_frequency_eV": 3.98, "highest_plasma_frequency_eV": 4.84, "resistivity_times_mean_free_path_along_best_axis_1e-16_ohm_m2": 11.6, "resistivity_times_mean_free_path_along_worst_axis_1e-16_ohm_m2": 23.0, "spin_polarisation_of_current_percent": 60}, "structure": {"cell": {"a": 4.952, "b": 3.931, "c": 6.985}, "sites": [["Ca", "2e", 0.25, 0, 0.3251], ["Co", "2b", 0, 0.5, 0], ["Co", "2e", 0.25, 0, 0.9161], ["Ga", "2f", 0.25, 0.5, 0.6807]], "relaxed_in": "r²SCAN", "starting_structure": "a calculated one from the Alexandria database"}, "ground_state": {"method": "r²SCAN", "program": "dft", "energy_above_hull_meV_per_atom": 71, "magnetic_order": "ferromagnetic"}, "notes_on_the_results": {"notes": ["The plasma frequency is 4.84 eV along b, 4.13 along a and 3.98 along c, with a root mean square of 4.33.", "The resistivity times λ is 11.6 × 10⁻¹⁶ Ω m² along b, 16.4 along a and 23.0 along c, with a harmonic mean of 15.7.", "The mean plasma frequency is 3.87 eV for the majority spin and 1.95 eV for the minority spin, which add in squares. In these sums the two spins have 0.21 and 0.28 states per eV and atom, with root-mean-square velocities of 6.85 and 2.97 × 10⁵ m/s. With one relaxation time, the current's spin polarisation is 60%, in favour of the majority spin."]}, "run_times": {"this_property": ["r²SCAN single point with band energies, 5 runs (8 atoms, 660 k-points, spin-polarised): from 14 s (bands at 320 k-points) to 44 s (bands at 105 k-points) on 16 vCPUs, summing to 2.2 min.", "BoltzTraP2, band interpolation and Boltzmann transport, 3 runs (8 atoms, 16 bands): from 14 s (658 irreducible k-points) to 21 s (260 irreducible k-points) on 4 vCPUs (AMD EPYC), summing to 56 s.", "Together these used 40 vCPU-minutes."]}}